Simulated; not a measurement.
{"property": "adsorption energy", "adsorbate": "C4F8", "adsorbate_name": "octafluorocyclobutane", "adsorbate_formula": "C4F8", "surface": "bare Pd(111)", "series": ["Adsorption of the fluorocarbons on bare Pd(111), changing the carbon frame", "Adsorption of C4F8 on the close-packed faces of bare metals, changing the metal"], "definition": "The energy of the slab with one adsorbate, less those of the relaxed clean slab and the free adsorbate, so that a negative one means binding. It has no zero-point, thermal or spin–orbit term.", "method": "Plane-wave PAW DFT, with a dipole correction and Gaussian smearing of 0.2 eV, extrapolated to none. r²SCAN+rVV10 relaxed the slabs at a cutoff of 570 eV with a shifted 2×2 mesh, and their energies are single points with a shifted 3×3 mesh. rev-vdW-DF2 and vdW-DF2 each relaxed the lowest structure and its references again, with no search of its own (so a looser form may be lower in it) and with the slab scaled to its own lattice, at 510 eV (570 for vdW-DF2). The free adsorbate is in a box, at Γ with 0.01 eV of smearing, relaxed from a conformer that the learned potential OrbMol chose. The DFT code's cutoffs are the middle of a smooth edge, and its single points have its search for lower electronic states. The slab's runs have no spin, though r²SCAN+rVV10 would lower the clean one's free energy at this smearing by 0.43 eV by making it magnetic, which is probably an artefact.", "slab": "The slab was cut from the bulk crystal, with 4 atomic layers. The lowest 2 are held at the bulk's places. Its cell has 64 Pd, and one adsorbate on one side, which is 0.95 per nm².", "search": "The learned potential PET-MAD with D3 and another learned potential proposed poses from 240 starts and 48 further moves. DFT took a few steps in 10 trials, and went on to relax 4. The search was for the whole molecule, and didn't look for its reactions, whose products may lie much lower. Starts were put in contact, so a barrier may lie between the gas and a structure here.", "known_errors": "Against 16 measured energies of NH₃ and small organic molecules on Cu, Ag, Au and Pt, r²SCAN+rVV10 failed our check. It missed them by 0.22 eV on average (31% of their mean), always binding too strongly, and changes between like cases by 0.22 eV (42%). The other methods' errors in the energies were 11% in rev-vdW-DF2, 34% in vdW-DF2 and 55% in RPBE (4 cases). None of those adsorbates had F. Against the RPA on its own structures, on Cu, Ru, Mo and TiN, r²SCAN+rVV10 bound molecules more strongly by 0.42 eV on average (44%, in 38 cases), and atoms and radicals by 0.45 eV (12%, in 17). rev-vdW-DF2 did so by 21% and 13%. In 70 random cases, two searches that were at least as thorough as this one differed by over 0.05 eV in five (by up to 1.2 eV, or about 50%), and in a sixth only one of them found a minimum with the molecule whole. So a lower structure is missed in a few per cent or more. In 25 cases, 1.3 to 2 times the area moved the energy by 0.02 eV on average (1%), and 0.19 at most. On ten metallic faces two more held layers moved CO's and O's energies by 0.06 eV on average (2%), and by 0.13 at most.", "adsorption_energy_eV": {"r²SCAN+rVV10": -0.48, "rev-vdW-DF2": -0.29, "vdW-DF2": -0.34}, "agreement": "The 3 functionals agree on the sign. They span 0.19 eV, or 40% of r²SCAN+rVV10's value.", "in_r²SCAN+rVV10": {"geometry": {"about": "A bond here is a distance within 0.4 Å of the sum of two covalent radii, or 0.3 Å with H.", "binding": "No atom of it is within bonding distance of the surface, and it has no ordinary hydrogen bond.", "pair_that_comes_nearest_to_a_bond_ang": {"adsorbate F to surface Pd": 2.99}, "height_of_its_lowest_F_over_the_outermost_Pd_ang": 2.92, "largest_move_in_the_slab_but_for_H_ang": {"Pd": 0.01}, "shortest_distance_to_its_periodic_images_ang": 7.27}, "parts_of_the_energy_eV": {"straining_the_slab": 0.0, "straining_the_adsorbate": 0.01, "joining_the_two_in_those_shapes": -0.49}, "rVV10's_term_within_the_whole_eV": -0.38, "bader_charges_e": {"net_on_the_adsorbate's_atoms": -0.08}, "dipole_of_the_free_adsorbate_debye": 0.0, "work_function_clean_and_covered_eV": [5.33, 5.1], "d_band_centre_of_the_clean_site_from_the_fermi_level_eV": {"Pd": -1.82}, "structure": {"about": "In Å, from the slab's nearest atom, with z along the outward normal.", "cell_ang": [[11.004, 0.0, 0.0], [-5.502, 9.529, 0.0], [0.0, 0.0, 28.0]], "adsorbate": ["F -0.02 -0.58 5.12", "C -0.14 0.19 4.04", "F -0.02 -0.55 2.94", "C 0.78 1.47 4.06", "F 1.50 1.59 5.17", "F 1.56 1.60 2.98", "C -0.50 2.39 4.04", "F -0.62 3.13 2.93", "F -0.63 3.17 5.12", "C -1.42 1.11 4.06", "F -2.15 0.99 5.17", "F -2.20 0.98 2.98"], "nearest_atoms_of_the_slab": ["Pd 0.00 0.00 0.00", "Pd 1.38 2.39 0.00", "Pd -1.38 2.38 0.00", "Pd -2.75 0.00 0.01", "Pd 0.00 4.77 0.01", "Pd 2.75 0.00 0.01", "Pd -1.38 -2.38 0.01", "Pd 1.38 -2.38 0.01", "Pd -4.13 2.38 0.01", "Pd -2.75 4.77 0.01"]}}, "as_the_other_functionals_relaxed_it": {"rev-vdW-DF2": {"lattice_longer_by_percent": 0.6, "distance_from_its_F_to_Pd_ang": 3.21}, "vdW-DF2": {"lattice_longer_by_percent": 5.1, "distance_from_its_F_to_Pd_ang": 3.2}}, "orbital_levels_from_the_vacuum_eV": {"about": "An empty level within 1.2 eV of the vacuum is left out.", "r²SCAN+rVV10": {"free_adsorbate": {"highest_filled": -8.22, "lowest_empty": -1.9}}}, "runs_below": "They are those on the slab with its adsorbate, and any that ran out of memory. The references' had like inputs, and are left out with their warnings. The first steps were stopped after six on purpose, which the DFT code can call a failure.", "run_times": ["relaxations with a learned potential, and not DFT (76 atoms): 13 s on one shared H100.", "search for poses with the learned potential PET-MAD-S 1.6.0 and D3 (76 atoms): 1,186 s on 16 vCPUs (AMD EPYC).", "r²SCAN+rVV10 first steps from several poses in the DFT code, 3 runs (76 atoms): 439 to 1,189 s each on 8 vCPUs (AMD EPYC).", "r²SCAN+rVV10 relaxation, 3 runs (76 atoms): 97 to 546 s each on 8 vCPUs (AMD EPYC, Intel Xeon).", "r²SCAN+rVV10 single point, 2 runs (76 atoms): 530 to 1,007 s each on 8 vCPUs (Intel Xeon).", "rev-vdW-DF2 relaxation (76 atoms): 528 s on 8 vCPUs (Intel Xeon).", "rev-vdW-DF2 single point (76 atoms): 273 s on 8 vCPUs (Intel Xeon).", "vdW-DF2 relaxation (76 atoms): 761 s on 8 vCPUs (Intel Xeon).", "vdW-DF2 single point (76 atoms): 85 s on 16 vCPUs (AMD EPYC)."]}